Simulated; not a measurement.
{"formula": "Ca3Rh6Ge5", "space_group": "Pmmn", "property": "electric field gradients and quadrupole couplings", "method": {"name": "r²SCAN", "program": "dft", "known_error": "In our tests on 74 crystals, 83 quadrupole couplings of various elements lay typically 10% from the measured ones, and within 25% four times in five, though small ones can be far off."}, "notes": ["The gradients are for atoms at rest. Vzz is the tensor's principal value of largest size. A coupling is the size of eQVzz/h, for the isotope's tabulated quadrupole moment Q (Stone, IAEA, INDC(NDS)-0833, 2021). A site's number counts its element's sites in the structure's order."], "caution": "Some of these results are doubtful; see the notes after them.", "structure": {"origin_choice": 2, "cell": {"a": 4.021, "b": 12.747, "c": 9.801}, "sites": [["Ca", "2a", 0.25, 0.25, 0.2439], ["Ca", "4e", 0.25, 0.5946, 0.2484], ["Rh", "2b", 0.25, 0.75, 0.0066], ["Rh", "2b", 0.25, 0.75, 0.5241], ["Rh", "4e", 0.25, 0.0809, 0.4919], ["Rh", "4e", 0.25, 0.5509, 0.9015], ["Ge", "2a", 0.25, 0.25, 0.6076], ["Ge", "4e", 0.25, 0.1266, 0.9896], ["Ge", "4e", 0.25, 0.5759, 0.6503]], "relaxed_in": "r²SCAN", "starting_structure": "a calculated one from the Alexandria database"}, "values": {"sites": {"Ca1": {"Vzz_1e21_V_per_m2": -2.61, "asymmetry": 0.23, "Vzz_axis": "along c", "isotope": "43Ca", "quadrupole_coupling_size_MHz": 2.58, "highest_NQR_line_MHz": 0.549}, "Ca2": {"Vzz_1e21_V_per_m2": -1.44, "asymmetry": 0.57, "Vzz_axis": "along c", "isotope": "43Ca", "quadrupole_coupling_size_MHz": 1.42, "highest_NQR_line_MHz": 0.294}, "Rh1": {"Vzz_1e21_V_per_m2": -11.2, "asymmetry": 0.03}, "Rh2": {"Vzz_1e21_V_per_m2": 3.9, "asymmetry": 0.23}, "Rh3": {"Vzz_1e21_V_per_m2": 5.3, "asymmetry": 0.34}, "Rh4": {"Vzz_1e21_V_per_m2": -5.58, "asymmetry": 0.91}, "Ge1": {"Vzz_1e21_V_per_m2": 1.61, "asymmetry": 0.04, "isotope": "73Ge", "quadrupole_coupling_size_MHz": 7.61, "highest_NQR_line_MHz": 1.27}, "Ge2": {"Vzz_1e21_V_per_m2": 10.1, "asymmetry": 0.07, "isotope": "73Ge", "quadrupole_coupling_size_MHz": 47.8, "highest_NQR_line_MHz": 7.97}, "Ge3": {"Vzz_1e21_V_per_m2": -4.97, "asymmetry": 0.3, "isotope": "73Ge", "quadrupole_coupling_size_MHz": 23.5, "highest_NQR_line_MHz": 3.89}}}, "ground_state": {"method": "r²SCAN", "program": "dft", "energy_above_hull_meV_per_atom": 33, "magnetic_order": "none"}, "notes_on_the_results": {"notes": ["At Rh1, Rh2, Rh3, Rh4, Ge1, Ge2 and Ge3, a coarser mesh of k-points may change the gradient by up to a quarter, or by 0.04 × 10²¹ V/m² where it is small.", "Where the asymmetry is near 1, Vzz's sign and axis say little."]}, "run_times": {"this_property": ["r²SCAN single point with electric field gradients, 2 runs (28 atoms): 30 s (120 k-points) and 51 s (216 k-points) on 16 vCPUs (Intel Xeon)."]}}